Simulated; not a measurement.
{"formula": "BiMg2GaO6", "space_group": "R3", "property": "Seebeck coefficient against doping and temperature", "of": {"carriers": "holes"}, "method": {"name": "Boltzmann equation at a constant relaxation time, on r²SCAN's bands with spin–orbit coupling", "program": "The DFT code and BoltzTraP2 26.3.1", "known_error": "In our only tests with gaps over 1 eV in r²SCAN, on three oxides and TiCoSb, whose gaps reach 2.2 eV, it fell short of all 14 measured coefficients, typically by a third."}, "notes": ["BoltzTraP2 interpolated the bands from 183 k-points that symmetry leaves distinct, and misses further points near the edges by about 2 meV.", "Each mass is that of one parabolic band with as many holes and the same conductivity or Seebeck coefficient.", "The values without an axis are for grains of all orientations side by side.", "While one sign of carrier conducts, the coefficient depends on how the relaxation time changes with energy, and not on its length. The second set of values has scattering in proportion to the density of states, which in doped crystals missed measurements by more, nearly always falling short, and sometimes had the wrong sign.", "Doping only moves the Fermi level in the static crystal's bands, which is crude at 10²¹ per cm³. Phonon drag and polarons are left out, and whether the crystal can be so doped or so heated isn't calculated.", "The remaining notes are on the crystal's structure and ground state.", "The gap in r²SCAN is typically 20 to 30% too narrow, by our tests."], "caution": "Some of these results are doubtful; see the notes after them.", "values": {"net_doping_per_cm3": [1e+18, 1e+19, 1e+20, 1e+21], "seebeck_coefficient_microvolt_per_K": {"300 K": [754, 556, 359, 176], "600 K": [846, 648, 450, 256], "900 K": [889, 691, 493, 296]}, "seebeck_coefficient_with_scattering_by_density_of_states_microvolt_per_K": {"300 K": [680, 482, 287, 115], "600 K": [785, 587, 390, 199], "900 K": [824, 643, 445, 250]}, "seebeck_coefficient_by_axis_microvolt_per_K": {"a": {"300 K": [739, 541, 344, 161], "600 K": [838, 640, 442, 249], "900 K": [887, 689, 491, 295]}, "c": {"300 K": [778, 580, 383, 197], "600 K": [858, 659, 461, 265], "900 K": [892, 694, 496, 298]}}, "conductivity_over_relaxation_time_1e18_per_ohm_m_s": {"300 K": [0.0087, 0.087, 0.86, 7.6], "600 K": [0.006, 0.06, 0.59, 5.6], "900 K": [0.0045, 0.045, 0.45, 4.4]}, "conductivity_over_relaxation_time_by_axis_1e18_per_ohm_m_s": {"a": {"300 K": [0.0082, 0.082, 0.81, 6.8], "600 K": [0.0051, 0.051, 0.51, 4.7], "900 K": [0.0038, 0.038, 0.38, 3.6]}, "c": {"300 K": [0.0097, 0.097, 0.96, 9.2], "600 K": [0.0077, 0.077, 0.77, 7.4], "900 K": [0.0061, 0.061, 0.6, 5.9]}}, "fermi_level_below_the_valence_band_top_eV": {"300 K": [-0.16, -0.1, -0.04, 0.03], "600 K": [-0.39, -0.28, -0.16, -0.03], "900 K": [-0.65, -0.47, -0.29, -0.11]}, "conductivity_mass_in_electron_masses": {"300 K": [3.2, 3.2, 3.3, 3.7], "600 K": [4.7, 4.7, 4.8, 5.0], "900 K": [6.2, 6.2, 6.2, 6.4]}, "seebeck_mass_in_electron_masses": {"300 K": [7.5, 7.5, 7.5, 7.7], "600 K": [7.7, 7.7, 7.7, 7.7], "900 K": [7.1, 7.2, 7.2, 7.1]}, "highest_power_factor_over_relaxation_time_1e10_W_per_m_K2_s": {"300 K": 23, "600 K": 37, "900 K": 38}, "doping_at_that_power_factor_per_cm3": {"300 K": 1e+21, "600 K": 1e+21, "900 K": 1e+21}, "seebeck_coefficient_at_that_power_factor_microvolt_per_K": {"300 K": 176, "600 K": 256, "900 K": 296}, "gap_of_these_bands_eV": 1.85}, "structure": {"cell": {"a": 5.212, "c": 13.942}, "sites": [["Bi", "3a", 0, 0, 0], ["Mg", "3a", 0, 0, 0.2085], ["Mg", "3a", 0, 0, 0.7103], ["Ga", "3a", 0, 0, 0.4981], ["O", "9b", 0.0134, 0.6989, 0.1052], ["O", "9b", 0.0416, 0.3741, 0.2682]], "relaxed_in": "r²SCAN", "starting_structure": "a calculated one from the Alexandria database"}, "ground_state": {"method": "r²SCAN", "program": "dft", "energy_above_hull_meV_per_atom": 36, "magnetic_order": "none"}, "notes_on_the_results": {"notes": ["The bands have a gap of 1.85 eV, against a gap of 1.84 eV without spin–orbit coupling.", "Within 0.3 eV of their top, the valence bands have maxima at a point near k = (0.33, −0.18, 0.01) (6 valleys), at the zone-boundary point k = (0, 0.5, 1) (3 valleys, in one spin–orbit branch, 0.11 eV lower), at Γ (one valley, in one spin–orbit branch, 0.12 eV lower) and at a point near k = (0, 0, 0.54) (2 valleys, in one spin–orbit branch, 0.30 eV lower). Here k is in the reciprocal axes of the conventional cell. Valleys with a barrier of under 15 meV between them count as one. Where the coupling parts the spins, a valley that is named for a point may lie beside it.", "At 900 K and light doping, the undoped crystal's own electrons and holes shrink the second set's values, which then hang on the gap.", "The highest power factor is sought among the dopings of 10¹⁷ to 10²¹ per cm³ that give the coefficient the carriers' own sign, and leave the Fermi level within 0.5 eV of the gap. At 300, 600 and 900 K it is still rising at one of those limits."]}, "run_times": {"this_property": ["r²SCAN+SOC single point with band energies, 3 runs (10 atoms, 98 k-points): from 9 s (bands at 19 k-points) to 31 s (bands at 140 k-points) on 16 vCPUs (Intel Xeon), summing to 56 s.", "BoltzTraP2, band interpolation and Boltzmann transport (10 atoms, 20 bands, 183 irreducible k-points): 15 s on 4 vCPUs (AMD EPYC).", "BoltzTraP2, band interpolation and search for valleys (10 atoms, 20 bands, 183 irreducible k-points): 5 s on 4 vCPUs (AMD EPYC).", "Together these used 16 vCPU-minutes."]}}